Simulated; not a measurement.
{"formula": "Cu2MnSiTe4", "space_group": "I-42m", "property": "refractive index and optical absorption", "method": {"name": "r²SCAN+rVV10 by independent particles, moved to HSE06's gap, without excitons, local fields, phonons or spin–orbit coupling", "program": "dft", "known_error": "We have no test on magnets, and in our tests on 54 other crystals with direct gaps over 1.2 eV, it missed the refractive index measured below the gap by 3% on average."}, "notes": ["In a magnet one shift for all transitions is crude, and those within an ion's own shell, which colour many such crystals, are missing. If p, d or f levels of Te form a band edge, spin–orbit coupling mixes them, which can brighten a weak or forbidden transition, though not one that parity forbids.", "Spin–orbit coupling, which is left out, narrows the band gap by an estimated 0.13 eV, and may move the onsets by as much.", "The onsets share the error of HSE06's gap. In our tests on 44 magnetic insulators of 3d metals, HSE06 missed the measured gap, mostly an edge of absorption, by 0.7 eV on average, and was usually too wide.", "The remaining notes are on the crystal's structure and ground state.", "Without a U, the gap in r²SCAN+rVV10 of a compound with moments on an open d shell can be several times too narrow.", "With spin–orbit coupling a gap in r²SCAN+rVV10 is usually too narrow, so it needn't be nearer the real one than the gap without.", "r²SCAN+rVV10 can choose the wrong magnetic order, or give one to a crystal that really has none."], "caution": "Some of these results are doubtful; see the notes after them.", "values": {"refractive_index_at_long_wavelengths": 3.05, "electronic_permittivity": 9.29, "refractive_index_at_589_nm": 3.72, "refractive_index_at_589_nm_by_polarisation": {"across c": 3.63, "along c": 3.89}, "birefringence_at_long_wavelengths": 0.105, "birefringence_at_589_nm": 0.346, "abbe_number": null, "onset_of_direct_absorption_at_1_per_μm_eV": 1.55, "onset_above_band_gap_eV": 0.08, "onset_of_direct_absorption_at_10_per_μm_eV": 2.16, "direct_absorption_at_589_nm_per_μm": 6.7, "efficiency_of_an_ideal_solar_cell_0.5_μm_thick_by_direct_absorption_percent": 29.2}, "structure": {"cell": {"a": 6.048, "c": 11.737}, "sites": [["Cu", "4d", 0, 0.5, 0.25], ["Mn", "2a", 0, 0, 0], ["Si", "2b", 0, 0, 0.5], ["Te", "8i", 0.2368, 0.2368, 0.3687]], "relaxed_in": "r²SCAN+rVV10", "starting_structure": "a calculated one from the Materials Project"}, "ground_state": {"method": "r²SCAN+rVV10", "program": "dft", "energy_above_hull_meV_per_atom": 23, "magnetic_order": "antiferromagnetic"}, "notes_on_the_results": {"notes": ["Every transition is moved up by 0.65 eV, which makes the least direct gap 1.52 eV, as in HSE06. The band gap in HSE06 is 1.47 eV, and without phonons nothing is absorbed between the two.", "The transition across r²SCAN+rVV10's least direct gap is weak: its Kane energy 2|p|²/m is 0.77 eV, as a mean over polarisations (0.17 across c and 1.9 along c). The first transition at that point whose mean Kane energy is 1 eV or more lies 0.04 eV higher.", "The polarisations' onsets lie close together: their spread, from where one reaches 1 per μm to where all do, is 0.05 eV.", "Up to 9 eV, the mean ε₂, smoothed, has peaks of 11 at 3.6 eV and 10 at 5.5 eV.", "Light of 589 nm lies above the direct gap, so the index there is the real part of a complex one, which we haven't tested and which can change fast with the wavelength. The mean index rises by 0.1296 from 656 to 486 nm, for an Abbe number of 21.1, which doesn't count, since the crystal absorbs at or near those wavelengths.", "Sunlight (AM1.5G) offers 30.3 mA/cm² above the band gap of 1.47 eV, of which a film 500 nm thick on a mirror, with no reflection at its front, absorbs 27.3. With only the radiative loss of a perfect absorber with that gap, a film's efficiency would be 29.2%.", "The order of its spins splits polarisations that the given structure makes alike, so the spread of the onsets is unsure, and the birefringence may owe something to that order."]}, "run_times": {"this_property": ["HSE06 single point with band energies (16 atoms, 25 k-points, bands at 6 k-points, spin-polarised): 2.5 min on 16 vCPUs (AMD EPYC).", "r²SCAN+rVV10 single point with independent-particle optics, 2 runs (16 atoms, 108 k-points, spin-polarised): 82 s (1 k-point for the optics, 35 empty bands) and 21 min (87 empty bands) on 16 vCPUs (AMD EPYC).", "Together these used 6.6 vCPU-hours."]}}